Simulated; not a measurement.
{"formula": "Ta5RhIr4", "space_group": "P4/mmm", "property": "plasma frequency and Fermi velocity", "method": {"name": "r²SCAN", "program": "The DFT code and BoltzTraP2 26.3.1", "known_error": "In our tests on 28 metals, its plasma frequencies missed the measured ones by 13% in the median and were mostly too high, most of all in the magnets Fe and FeSn, at 1.7 and 2.6 times the measured."}, "notes": ["BoltzTraP2 interpolated the bands from 364 irreducible k-points. The sums over the Fermi surface are at 300 K, without spin–orbit coupling. The plasma frequency is Drude's, unscreened. All electrons are taken to have one mean free path λ, which isn't calculated. Correlations that make electrons heavier are left out."], "structure": {"cell": {"a": 2.867, "c": 19.209}, "sites": [["Ta", "1a", 0, 0, 0], ["Ta", "2g", 0, 0, 0.2005], ["Ta", "2g", 0, 0, 0.4005], ["Rh", "1d", 0.5, 0.5, 0.5], ["Ir", "2h", 0.5, 0.5, 0.1], ["Ir", "2h", 0.5, 0.5, 0.3009]], "relaxed_in": "r²SCAN", "starting_structure": "a calculated one from the Alexandria database"}, "values": {"plasma_frequency_eV": 7.11, "rms_fermi_velocity_1e5_m_per_s": 6.69, "resistivity_times_mean_free_path_1e-16_ohm_m2": 6.9, "lowest_plasma_frequency_eV": 6.37, "highest_plasma_frequency_eV": 7.46, "resistivity_times_mean_free_path_along_best_axis_1e-16_ohm_m2": 6.12, "resistivity_times_mean_free_path_along_worst_axis_1e-16_ohm_m2": 9.26}, "ground_state": {"method": "r²SCAN", "program": "dft", "energy_above_hull_meV_per_atom": 18, "magnetic_order": "none"}, "notes_on_the_results": {"notes": ["The plasma frequency is 7.46 eV in the ab plane and 6.37 along c, with a root mean square of 7.11. On their own k-mesh, these sums have 0.68 states per eV and atom at the Fermi level.", "The resistivity times λ is 6.12 × 10⁻¹⁶ Ω m² in the ab plane and 9.26 along c, with a harmonic mean of 6.90."]}, "run_times": {"this_property": ["r²SCAN single point with band energies (10 atoms, 288 k-points, bands at 70 k-points): 24 s on 4 vCPUs (AMD EPYC).", "r²SCAN single point with band energies, 4 runs (10 atoms, 288 k-points): from 11 s (bands at 155 k-points) to 20 s (bands at 320 k-points) on 16 vCPUs (AMD EPYC), summing to 67 s.", "BoltzTraP2, band interpolation and Boltzmann transport, 3 runs (10 atoms): from 18 s (14 bands, 70 irreducible k-points) to 22 s (15 bands, 364 irreducible k-points) on 4 vCPUs (AMD EPYC), summing to 61 s.", "Together these used 24 vCPU-minutes."]}}